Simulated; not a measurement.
{"formula": "Ta2NiAl", "space_group": "P4mm", "property": "orbital make-up of the electronic states", "method": {"name": "r²SCAN, with Löwdin's projections of the states", "program": "our DFT code", "known_error": "In our tests on 61 crystals, our DFT code and VASP agreed within 0.05 eV on a centre and 1 point on a share nine times in ten, but another choice of orbitals often changes a share by 10 to 60% of itself, and typically moves a centre by 0.1 eV, or by 0.3 for an early metal's d and 0.7 for a metal's p."}, "notes": ["Our DFT code projects the states on free atoms' orbitals, made orthogonal by Löwdin's method, and our own script averages over energy, so counts and shares are approximate.", "A shell's centre is the mean energy of the middle 80% of its filled states, over all its element's atoms, and its marks are the means around their 10% and 90% points. Its count includes its share of the bonds, so a formally empty shell has one too.", "Energies are from the Fermi level, and states are counted down to −12 eV, or −17 for Ta 5d and Al 3p. A shell may have gaps between its marks, so its centre is a mean and needn't be a level. Weight in a distant band can pull a mark far out, and the centre too.", "Densities of states are of both spins, and are converged to about 5%, except beside narrow peaks and in dips. Those at the Fermi level are averaged over about 0.1 eV, so beside a steep edge they take in its tail.", "The rest of the states lies in shells that aren't named, such as most elements' outer s, or in no orbital, as between the atoms. Most metals' empty p shells aren't projected on, so their neighbours' counts and shares take in part of that weight.", "These states are calculated without spin–orbit coupling, which would split Ta 5d."], "structure": {"cell": {"a": 2.815, "c": 7.617}, "sites": [["Ta", "1a", 0, 0, 0], ["Ta", "1b", 0.5, 0.5, 0.3081], ["Ni", "1a", 0, 0, 0.5463], ["Al", "1b", 0.5, 0.5, 0.7331]], "relaxed_in": "r²SCAN", "starting_structure": "a calculated one from the Alexandria database"}, "values": {"filled_shells": {"Ta 5d": {"electrons_per_atom": 4.1, "centre_eV": -2.15, "lower_mark_eV": -4.4, "upper_mark_eV": -0.4}, "Ni 3d": {"electrons_per_atom": 8.9, "centre_eV": -2.41, "lower_mark_eV": -3.9, "upper_mark_eV": -1.1}, "Al 3p": {"electrons_per_atom": 2.4, "centre_eV": -3.99, "lower_mark_eV": -7.7, "upper_mark_eV": -1.0}}, "states_at_the_fermi_level_per_eV_per_atom": 0.56, "mean_states_per_eV_per_atom_in_ranges_from_the_fermi_level": {"−1.5 to 0 eV": 0.9, "−0.3 to 0 eV": 0.68, "0 to 0.3 eV": 0.49, "0 to 1.5 eV": 0.46}, "shares_at_the_fermi_level_percent": {"Ta 5d": 60, "Ni 3d": 21, "Al 3p": 6, "the rest": 12}, "states_at_the_fermi_level_per_eV_per_atom_of_its_element": {"Ta 5d": 0.68, "Ni 3d": 0.48, "Al 3p": 0.14}}, "ground_state": {"method": "r²SCAN", "program": "our DFT code", "energy_above_hull_meV_per_atom": 96, "magnetic_order": "none"}, "notes_on_the_results": {"notes": ["Within 1.5 eV of the Fermi level the density of states, per eV and atom and averaged over about 0.1 eV, is highest (1.26) at −1.15 eV. Within 1.5 eV of the Fermi level it is lowest (0.30) at +1.30 eV."]}, "run_times": {"this_property": ["Our DFT code, r²SCAN single point with density of states (4 atoms, 845 k-points, 4,761-point k-mesh for the density of states): 30 s on 4 vCPUs (AMD EPYC)."]}}